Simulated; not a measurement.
{"formula": "BaGe2", "space_group": "P4_332", "property": "orbital make-up of the electronic states", "method": {"name": "r²SCAN, with Löwdin's projections of the states", "program": "our DFT code", "known_error": "In our tests on 61 crystals, our DFT code and VASP agreed within 0.05 eV on a centre and 1 point on a share nine times in ten, but another choice of orbitals often changes a share by 10 to 60% of itself, and typically moves a centre by 0.1 eV, or by 0.3 for an early metal's d and 0.7 for a metal's p."}, "notes": ["Our DFT code projects the states on free atoms' orbitals, made orthogonal by Löwdin's method, and our own script averages over energy, so counts and shares are approximate.", "A shell's centre is the mean energy of the middle 80% of its filled states, over all its element's atoms, and its marks are the means around their 10% and 90% points. Its count includes its share of the bonds, so a formally empty shell has one too.", "Energies are from the valence-band top, and states are counted down to −17 eV. A shell may have gaps between its marks, so its centre is a mean and needn't be a level. Weight in a distant band can pull a mark far out, and the centre too.", "The shares of the highest filled and the lowest empty state are means over any states that are degenerate with them. Those within 0.3 eV can differ, since a flatter band nearby can outweigh that state.", "The rest of the states lies in shells that aren't named, such as most elements' outer s, or in no orbital, as between the atoms. Most metals' empty p shells aren't projected on, so their neighbours' counts and shares take in part of that weight.", "The empty d shell of Ba is projected on for the shares, and not for the counts.", "The d shell of Ba is wide enough to take in part of the neighbours' states, so its weight in the filled states can be too high.", "These states are calculated without spin–orbit coupling, which would split Ba 5p."], "caution": "The crystal's structure or ground state is in some doubt; see the notes after the results.", "values": {"filled_shells": {"Ba 5p": {"electrons_per_atom": 6.0, "centre_eV": -14.12, "lower_mark_eV": -14.4, "upper_mark_eV": -13.5}, "Ge 4s": {"electrons_per_atom": 1.5, "centre_eV": -8.64, "lower_mark_eV": -11.0, "upper_mark_eV": -3.7}, "Ge 4p": {"electrons_per_atom": 3.2, "centre_eV": -2.99, "lower_mark_eV": -8.5, "upper_mark_eV": -0.9}}, "shares_within_0.3_eV_of_the_valence_band_top_percent": {"Ge 4p": 74, "Ba 5d": 13, "Ge 4s": 8, "the rest": 5}, "shares_within_0.3_eV_of_the_conduction_band_bottom_percent": {"Ge 4p": 45, "Ba 5d": 29, "Ge 4s": 19, "the rest": 7}, "shares_of_the_highest_filled_state_percent": {"Ge 4p": 80, "Ge 4s": 9, "Ba 5d": 6, "the rest": 4}, "shares_of_the_lowest_empty_state_percent": {"Ge 4p": 34, "Ba 5d": 33, "Ge 4s": 15, "the rest": 18}}, "structure": {"cell": {"a": 6.944}, "sites": [["Ba", "4a", 0.125, 0.125, 0.125], ["Ge", "8c", 0.426, 0.426, 0.426]], "relaxed_in": "r²SCAN", "starting_structure": "a calculated one from the Alexandria database"}, "ground_state": {"method": "r²SCAN", "program": "our DFT code", "energy_above_hull_meV_per_atom": 50, "magnetic_order": "none"}, "notes_on_the_results": {"notes": ["The highest energy at which Ba 5p holds most of the states is −13.88 eV, and the next band begins 2.20 eV above that.", "The remaining notes are on the crystal's structure and ground state.", "The crystal lies 50 meV per atom above another structure of this formula, one from the Materials Project in space group Pnma.", "In r²SCAN, a gap as narrow as this crystal's is often half the real one, or less."]}, "run_times": {"this_property": ["Our DFT code, r²SCAN single point with density of states, 2 runs (12 atoms, 5×5×5 k-mesh, 8×8×8 k-mesh for the density of states): 18 to 34 s each on 16 vCPUs.", "Of these, the runs added for the analysis of the shells (methods run: r²SCAN) used 4.8 vCPU-minutes.", "Of these, the runs added for the analysis of the band edges (methods run: r²SCAN) used 9.1 vCPU-minutes.", "A calculation may also rest on runs that weren't added for it."]}}